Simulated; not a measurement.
{"formula": "MoRu3", "space_group": "P6_3/mmc", "property": "thermal expansion", "method": {"name": "the quasi-harmonic approximation to first order (Grüneisen's relation), by finite displacements in r²SCAN", "program": "The DFT code for the forces and stresses, with our own scripts for the phonons and their sums", "known_error": "In our test of r²SCAN on 24 metals, mostly elements, the mean coefficient near 300 K was typically 10% from the measured one, and nine in ten were within 27%, while along an axis r²SCAN and PBEsol differed by up to 7 × 10⁻⁶/K in seven metals, and by 17 in a layered one."}, "notes": ["The phonons are frozen waves at 2 special wavevectors, in supercells of up to 16 atoms, with the crystal pulled and pushed by up to 0.8%.", "The modes and the stiffness are kept as at 0 K, so above 300 K a real crystal's coefficient usually rises further than these do.", "The full quasi-harmonic approximation, which lets the crystal soften as it swells and here, as a simplification, takes each frequency as a straight line in the strain, is no surer than the first order.", "In our test, a finer set of wavevectors typically moved the Grüneisen parameter of a group of modes by under 0.1, but by up to 0.4, and its mean frequency by up to 6%.", "The listed modes are at the volume of 0 K, and their Grüneisen parameters are for pressure from all sides. A single mode's is less sure than a group's, above all at a low frequency.", "In a metal the axes are much less sure than their mean.", "Left out are defects, melting and other changes of phase, and any anharmonicity beyond the modes' shift with strain.", "A mean coefficient is over the directions, and at one temperature unless a range is named. The bulk moduli are Reuss's bound. Those at 0 and 300 K are the static lattice's at those temperatures' volumes, so they have only the softening that comes from swelling. The modes are grouped by frequency, and their Grüneisen parameters are weighted by heat capacity. Those, the thermal pressures and any compliances are at the volume of 0 K with zero-point motion, and the mean coefficient is the thermal pressure over three times the modulus there."], "values": {"mean_linear_expansion_at_300_K_1e-6_per_K": 6.9, "expansion_by_axis_at_300_K_1e-6_per_K": {"a": 6.0, "b": 6.0, "c": 8.7}, "thermal_pressure_by_axis_at_300_K_MPa_per_K": {"a": 6.0, "b": 6.0, "c": 7.5}, "compliances_at_0_K_per_TPa": {"S11 + S12": 1.62, "S13": -0.52, "S33": 1.99}, "mean_linear_expansion_by_temperature_1e-6_per_K": {"100 K": 4.2, "200 K": 6.3, "300 K": 6.9, "400 K": 7.1, "500 K": 7.2, "700 K": 7.4, "1000 K": 7.6, "1300 K": 7.7}, "mean_linear_expansion_from_300_to_1000_K_1e-6_per_K": 7.3, "fully_quasi_harmonic_expansion_at_300_K_1e-6_per_K": 7.2, "electrons_part_of_expansion_1e-6_per_K": 0.1, "mean_gruneisen_parameter_at_300_K": 2.28, "mean_frequency_by_third_of_the_modes_cm-1": {"lowest": 142, "middle": 183, "highest": 222}, "gruneisen_parameter_by_third_of_the_modes": {"lowest": 2.1, "middle": 2.4, "highest": 2.4}, "part_of_mean_expansion_by_third_of_the_modes_1e-6_per_K": {"lowest": 2.1, "middle": 2.4, "highest": 2.3}, "thermal_pressure_at_300_K_MPa_per_K": 6.5, "zero_point_swelling_percent_of_volume": 0.29, "volume_at_300_K_Å3_per_atom": 14.07, "density_at_300_K_g_per_cm3": 11.78, "static_bulk_modulus_GPa": 318, "bulk_modulus_at_0_K_GPa": 314, "bulk_modulus_at_300_K_GPa": 309, "heat_capacity_at_constant_pressure_at_300_K_J_per_K_mol_atoms": 24.4, "specific_heat_at_300_K_J_per_g_K": 0.244, "electrons_part_of_heat_capacity_J_per_K_mol_atoms": 0.7, "calculated_wavevectors": [{"at": "M", "percent_of_zone": 50.0, "modes_as_cm-1_and_gruneisen_parameter": [[107, 2.4], [113, 1.7], [113, 1.6], [122, 1.6], [155, 2.9], [164, 1.8], [165, 2.4], [170, 3.01], [172, 1.99], [176, 3.45], [178, 3.24], [182, 2.0], [187, 2.22], [189, 2.34], [190, 1.9], [194, 2.77], [195, 3.22], [197, 2.31], [205, 2.1], [215, 2.77], [215, 1.97], [215, 2.17], [228, 2.21], [233, 2.47]]}, {"at": "L", "percent_of_zone": 50.0, "modes_as_cm-1_and_gruneisen_parameter": [[139, 2.4], [139, 2.4], [141, 2.5], [141, 2.5], [155, 2.1], [155, 2.1], [157, 2.0], [157, 2.0], [159, 2.1], [159, 2.1], [161, 1.8], [161, 1.8], [201, 2.18], [201, 2.18], [201, 2.2], [201, 2.2], [220, 2.77], [220, 2.77], [229, 2.35], [229, 2.35], [234, 2.28], [234, 2.28], [240, 2.51], [240, 2.51]]}]}, "structure": {"cell": {"a": 5.462, "c": 4.325}, "sites": [["Mo", "2c", "1/3", "2/3", 0.25], ["Ru", "6h", 0.8333, 0.6666, 0.25]], "relaxed_in": "r²SCAN", "starting_structure": "a calculated one from the Materials Project"}, "ground_state": {"method": "r²SCAN", "program": "dft", "energy_above_hull_meV_per_atom": 0, "magnetic_order": "none"}, "notes_on_the_results": {"notes": ["The wavevectors were chosen by the learned potentials PET-OMAD and PET-MAD, which give 6.8 and 9.4 × 10⁻⁶/K for the mean coefficient at 300 K, on structures that the potentials relaxed and DFT didn't. In our tests such a set typically missed a denser one's mean coefficient by 1%, and one time in ten by 4%, and an axis by three times as much.", "No mode at these wavevectors has a negative Grüneisen parameter.", "In DFT the crystal has no imaginary mode at the wavevectors that were calculated for these numbers, near the volume that zero-point motion gives it. The electrons are smeared by 0.25 eV, which can hide an instability that comes from states near the Fermi level. The crystal is stable throughout the zone in the learned potentials PET-OMAD, PET-MAD and PET-OMat, on structures that the potentials relaxed and DFT didn't.", "A separate calculation of its harmonic spectrum, by frozen waves, found no imaginary mode at its own wavevectors."]}, "run_times": {"this_property": ["The learned potential PET-OMAD, relaxation, and quasi-harmonic phonons in supercells (8-atom unit cell): 72 s on 4 vCPUs (AMD EPYC).", "The learned potential PET-MAD, relaxation, and quasi-harmonic phonons in supercells (8-atom unit cell): 1.8 min on 4 vCPUs (AMD EPYC).", "The learned potential PET-OMat, relaxation, and quasi-harmonic phonons in supercells (8-atom unit cell): 75 s on 4 vCPUs (AMD EPYC).", "r²SCAN single point, 12 runs (8 atoms, 972 k-points): 17 to 21 s each on 4 vCPUs (Intel Xeon), summing to 3.9 min.", "r²SCAN single point, 32 runs (16 atoms): from 14 s to 37 s (both of those: 120 k-points) on 16 vCPUs, summing to 14 min.", "Together these used 4.2 vCPU-hours."]}}